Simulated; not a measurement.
{"formula": "KMnPuBr6", "space_group": "P-31c", "property": "relaxed structure and formation energy", "method": {"name": "r²SCAN+U+rVV10 (U = 1.7 eV on Mn)", "program": "dft", "known_error": "On oxides and halides with a U in our tests, it missed measured formation enthalpies by 0.03 eV per atom and volumes by 2% on average."}, "notes": ["A learned potential took the relaxation's first steps, and DFT finished it. No distortion of lower symmetry was looked for, except any that an order of spins or orbitals brings, so the crystal may be unstable against one.", "The values with spin–orbit coupling rest on a further run, with no atom moved and the spins started along c. All the others leave it out. With Pa to Cm we haven't tested the coupling's effect on the formation energy against measurement, and it can differ much between functionals and between programs.", "The hull is built from a list of measured and predicted phases of these elements, in the same method. Most of those were relaxed by a learned potential and then loosely by DFT, which in a few left the potential's cell as it was.", "The energies of the metals with a U, and of O₂, F₂ and Cl₂, each have a shift that is fitted to measured formation enthalpies.", "The density takes Pu's mass number as 244.", "Our list of phases has no other structure of this formula, so none was compared.", "A partly filled 5f shell has several states in r²SCAN, and a calculation can end in one that is up to 0.1 eV per atom above the lowest, with another gap and another ranking of the magnetic orders.", "The moments on plutonium are the spins alone, without the orbital moment, which opposes the spin and is usually as large or larger. The real moments on plutonium, and their order, may be quite different, or they may vanish. With five 5f electrons plutonium's real moment is about 1 μB at most, and with six it is zero, so a larger spin here doesn't mean a larger real moment.", "Plutonium has no stable isotope, so this crystal is radioactive.", "With spin–orbit coupling a gap in r²SCAN+U+rVV10 is usually too narrow, so it needn't be nearer the real one than the gap without.", "r²SCAN+U+rVV10 can choose the wrong magnetic order, or give one to a crystal that really has none."], "caution": "Some of these results are doubtful; see the notes after them.", "values": {"formation_energy_eV_per_atom": -1.7, "energy_above_hull_meV_per_atom": 44, "band_gap_eV": 1.12, "gap_is_direct": true, "least_direct_gap_eV": 1.12, "density_g_per_cm3": 4.41, "volume_Å3_per_atom": 34.19, "magnetic_order": "antiferromagnetic", "kind_of_order_is_decided_in_this_method": true, "net_moment_μB_per_formula_unit": 0.0, "formation_energy_with_spin_orbit_eV_per_atom": -1.685, "band_gap_with_spin_orbit_eV": 0.9, "dimensions_of_bonding": 3, "is_polar": false, "nearest_neighbours_Å": {"Mn–Br": 2.7, "Pu–Br": 2.87, "K–Br": 3.22}, "neighbours": {"K": "6 Br at 3.22 Å [KBr₆ octahedron]", "Mn": "6 Br at 2.70 Å [MnBr₆ octahedron, angles 87 to 96°]", "Pu": "6 Br at 2.87 Å [PuBr₆ octahedron, angles 80 to 96°]", "Br": "1 Mn at 2.70 Å, 1 Pu at 2.87 Å and 1 K at 3.22 Å"}, "lowest_mixture_of_other_formulas": [{"formula": "K2PuBr5", "space_group": "Pnma", "share_of_atoms": 0.444, "formation_energy_eV_per_atom": -2.012, "structure_is_by_analogy": true}, {"formula": "MnBr2", "space_group": "P-3m1", "share_of_atoms": 0.333, "formation_energy_eV_per_atom": -1.259, "structure_is_from": "the Materials Project"}, {"formula": "PuBr3", "space_group": "C2/m", "share_of_atoms": 0.222, "formation_energy_eV_per_atom": -1.936, "structure_is_from": "the Materials Project"}], "energy_above_that_mixture_meV_per_atom": 44}, "structure": {"cell": {"a": 7.208, "c": 13.679}, "sites": [["K", "2b", 0, 0, 0], ["Mn", "2c", "1/3", "2/3", 0.25], ["Pu", "2d", "2/3", "1/3", 0.25], ["Br", "12i", 0.0187, 0.3759, 0.1342]], "relaxed_in": "r²SCAN+U+rVV10 (U = 1.7 eV on Mn)", "before_relaxation": {"source": "a calculated one from the Alexandria database", "space_group": "P-31c", "cell": {"a": 7.254, "c": 14.529}, "sites": [["K", "2b", 0, 0, 0], ["Mn", "2c", "1/3", "2/3", 0.25], ["Pu", "2d", "2/3", "1/3", 0.25], ["Br", "12i", 0.0185, 0.3766, 0.1412]]}}, "notes_on_the_results": {"notes": ["Through its 6 Br, Mn shares edges with 3 Pu. Through its 6 Br, Pu shares edges with 3 Mn. That count leaves out K.", "The formation energy is relative to bcc K, Mn's fitted energy, distorted δ-Pu (not its usual form, antiferromagnetic in r²SCAN+rVV10, unlike the real metal) and solid Br₂.", "A distortion to a lower symmetry strains the crystal by up to 0.6% and shifts atoms by up to 0.02 Å, which is averaged out in the structure that is given.", "Occupations of the d shells' natural orbitals, out of 1 for each spin, with U = 1.7 eV on Mn: Mn, majority 1.00 × 5 and minority 0.10 × 2, 0.02 × 3.", "The band gap is direct, at M. r²SCAN puts the filled 5f levels of plutonium too high and the empty ones too low, so the real gap may be much wider than r²SCAN's, as it was by 1.5 to 2 eV in our tests of three dioxides."]}, "run_times": {"relaxation_and_ground_state": ["The learned potential PET-OMat, first guess at the structure, which DFT may not use (18 atoms): 9 s on 4 vCPUs (AMD EPYC).", "r²SCAN+U+rVV10 single point, 33 runs (spin-polarised): from 23 s (18 atoms, 32 k-points) to 28 min (36 atoms, 24 k-points, light settings) on 16 vCPUs, summing to 1.9 h.", "r²SCAN+U+rVV10 search for the lowest filling of the orbitals (18 atoms, 4 k-points, spin-polarised, light settings): 12 min on 4 vCPUs (Intel Xeon).", "r²SCAN+U+rVV10 relaxation, 7 runs (spin-polarised): from 2.0 min (18 atoms, 75 k-points, 2 steps) to 16 min (36 atoms, 8 k-points, 6 steps) on 16 vCPUs, summing to 58 min.", "r²SCAN+U+rVV10 single point with band energies, 3 runs (18 atoms, spin-polarised): from 1.7 min (12 k-points, bands at 10 k-points) to 5.2 min (75 k-points, bands at 57 k-points) on 16 vCPUs (Intel Xeon), summing to 11 min.", "r²SCAN+U+rVV10+SOC single point with band energies (18 atoms, 12 k-points, bands at 10 k-points): 8.0 min on 16 vCPUs (Intel Xeon).", "r²SCAN+U+rVV10+SOC single point with band energies (18 atoms, 12 k-points, with a search for the band edges over many further k-points): 30 min on 32 vCPUs (Intel Xeon).", "Together these used 68 vCPU-hours."]}}